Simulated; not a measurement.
{"reaction": "Ba(NEt2)2 → Ba(NEt2) + NEt2", "what": "Loss of NEt2 from bis(diethylamido)barium as a radical, in the gas", "ligands": {"NEt2": "diethylamido"}, "about": "Each species is calculated as one uncharged molecule in vacuum, in its lowest form found, whatever its form in a real solid, liquid or vapour. Molecules are chosen to fill series, and some have never been made.", "series": ["Loss of NEt2 from M(NEt2)2 as a radical, in the gas", "Loss of X from BaX2 as a radical, in the gas"], "method": {"program": "The DFT code, in Gaussian basis sets, with all electrons and scalar relativity (X2C).", "structures": "Shapes, conformers and spins were searched with the learned potential OrbMol-v2. The lowest few of each spin were then relaxed in PBE0-D3(BJ), which also gave the harmonic vibrations. That used x2c-TZVPPall on C and H, and the energies' basis on other atoms.", "energies": "Single points on those structures, each with a search for lower electronic states, in x2c-TZVPPall (quadruple zeta from K on) with added diffuse functions, and with no counterpoise correction. Open shells are unrestricted, and so is a singlet where that lowers it. Each species has the spin that is lowest in ωB97M-V, which is the main method. ωB97M(2) is a double hybrid.", "CCSD(T)": "On restricted Hartree–Fock orbitals, in x2c-TZVPPall, plus MP2's change on going to x2c-QZVPPall with added diffuse functions. Hf to Hg instead have cc-pwCVTZ-PP and cc-pwCVQZ-PP, with core potentials. The valence is correlated, with any shells just under it, and the rest is frozen. It isn't extrapolated to a complete basis.", "thermal_terms": "An ideal gas at 1 bar, of rigid rotors with PBE0-D3(BJ)'s unscaled harmonic vibrations. The entropy of modes under about 100 cm⁻¹ is damped by Grimme's formula. Only one conformer counts, so entropies and free energies of floppy molecules are rough. All the methods share these terms, and the spin–orbit shift.", "charges_and_bond_orders": "Intrinsic charges and spin populations come from the DFT code's own form of intrinsic atomic orbitals, and bond orders are Wiberg–Mayer indices in similar orbitals.", "spin_orbit_coupling": "Its shift is that of self-consistent two-component PBE0, in a triple-zeta basis with spin–orbit core potentials on heavy atoms. A light degenerate radical has its first-order lowering instead, and a free F, Cl or Br atom has its hydride's shift plus that lowering (an atom's from the DFT code's built-in PBE atom)."}, "check_against_measurements": "This reaction counts as unchecked, as the check had too few cases like it. On 36 measured main-group bond enthalpies (nearly all to H, halogens or alkyls, and none of them to Ga or In), ωB97M-V is off by a mean of 10 kJ/mol (3.1%), and passes the marks that were set beforehand.", "check_of_the_search": "Of 139 random reactions that were searched again, with 2.5 times the effort and other random starts, 0 of 263 species and 2 of 32 saddles came out over 4 kJ/mol lower. The largest fall in a barrier was 41 kJ/mol (13%). The reaction enthalpies moved by a mean of 0.1 kJ/mol (0.04%). That leaves out 1 whose repeat hadn't ended.", "products_less_reactants": {"enthalpy_at_298_K_kJ_per_mol": {"ωB97M-V": 272.6, "PBE0-D3(BJ)": 253.5, "r²SCAN-D4": 250.4, "ωB97M(2)": 260.5, "CCSD(T)": 264.4}, "agreement": "The 5 values agree on its sign. They span 22 kJ/mol, or 8% of ωB97M-V's.", "its_parts_kJ_per_mol": {"ωB97M-V electronic energy": 276.6, "spin–orbit shift": 0.4, "PBE0-D3(BJ) zero-point energy": -3.7, "heating to 298 K": -0.8}, "PBE0-D3(BJ)_entropy_at_298_K_J_per_mol_K": 184, "ωB97M-V_Gibbs_energy_at_1_bar_kJ_per_mol": {"298 K": 218, "500 K": 178, "700 K": 139}, "D3(BJ)_dispersion's_part_of_PBE0's_value_kJ_per_mol": 19.7}, "the_broken_bond_in_PBE0-D3(BJ)": {"ligand": "NEt2", "distances_Å": {"Ba–N": 2.424}, "bond_order": 0.36, "relaxed_force_constant_N_per_m": 126, "ligand's_intrinsic_charge_e": -0.93, "ligand's_Bader_charge_e": -0.75, "electronic_energy_to_part_the_unrelaxed_fragments_kJ_per_mol": 263, "their_relaxation_afterwards_kJ_per_mol": {"the rest": -3, "the ligand": -5}}, "ceilings_on_the_rate": {"method": "A rough ceiling, as no path was searched: the equilibrium constant, times the rate at which the two products would rejoin if every collision of hard spheres 5 Å across did so, and at most kT/h. A barrier to rejoining, a change of spin or the need to line up makes the real rate lower, perhaps by powers of ten. It's the forward rate alone, in the high-pressure limit, so a small molecule at a reactor's pressure can be far slower, and a surface far faster. The rates aren't checked against measurements, and an error of 10 kJ/mol changes one 8-fold at 300 °C. The methods share their entropies, whose error can be tenfold too, and isn't in the spread.", "200 °C": {"log10_of_the_rate_per_s": {"ωB97M-V": -10.5, "PBE0-D3(BJ)": -8.4, "r²SCAN-D4": -8.1, "ωB97M(2)": -9.2, "CCSD(T)": -9.6}, "spread_across_methods_in_powers_of_ten": 2.5, "in_ωB97M-V": {"set_by": "the products' parting", "ΔH_kJ_per_mol": 270, "log10_of_the_prefactor_of_exp(−ΔH/RT)_per_s": 19.3}}, "300 °C": {"log10_of_the_rate_per_s": {"ωB97M-V": -5.2, "PBE0-D3(BJ)": -3.5, "r²SCAN-D4": -3.2, "ωB97M(2)": -4.1, "CCSD(T)": -4.5}, "spread_across_methods_in_powers_of_ten": 2.0, "in_ωB97M-V": {"set_by": "the products' parting", "ΔH_kJ_per_mol": 269, "log10_of_the_prefactor_of_exp(−ΔH/RT)_per_s": 19.3}}, "400 °C": {"log10_of_the_rate_per_s": {"ωB97M-V": -1.5, "PBE0-D3(BJ)": -0.1, "r²SCAN-D4": 0.2, "ωB97M(2)": -0.6, "CCSD(T)": -0.9}, "spread_across_methods_in_powers_of_ten": 1.7, "in_ωB97M-V": {"set_by": "the products' parting", "ΔH_kJ_per_mol": 268, "log10_of_the_prefactor_of_exp(−ΔH/RT)_per_s": 19.2}}}, "species": [{"species": "Ba(NEt2)2", "name": "bis(diethylamido)barium", "formula": "C8H20BaN2", "spin": "singlet", "starts_relaxed": {"by the learned potential": 48, "by DFT, until clearly higher": 2}, "in_PBE0-D3(BJ)": {"bonds_to_the_centre": [{"ligand": "NEt2", "count": 1, "distances_Å": {"Ba–N": 2.394}, "bond_order": 0.37, "relaxed_force_constant_N_per_m": 139, "ligand's_intrinsic_charge_e": -0.95}, {"ligand": "NEt2", "count": 1, "distances_Å": {"Ba–N": 2.424}, "bond_order": 0.36, "relaxed_force_constant_N_per_m": 126, "ligand's_intrinsic_charge_e": -0.93}], "angles_degrees": {"N–Ba–N": [109]}, "centre's_charge_e": {"intrinsic": 1.89, "Bader": 1.48}, "dipole_moment_D": 5.49, "highest_filled_level_eV": -4.53, "orbital_gap_eV": 3.43, "zero_point_energy_kJ_per_mol": 713.9, "entropy_at_298_K_J_per_mol_K": 555, "strongest_harmonic_infrared_bands_[cm⁻¹,km/mol]": [[1221, 92], [2868, 266], [2880, 203], [2890, 562], [3117, 134]], "atoms_Å": "Ba 0.000 0.000 0.000; C -1.819 3.222 0.409; C -2.366 2.246 1.434; N -1.619 1.020 1.439; C -1.930 0.176 2.554; C -3.332 -0.434 2.564; H -0.789 3.501 0.653; H -1.811 2.778 -0.591; H -2.414 4.136 0.370; H -2.338 2.726 2.432; H -3.439 2.092 1.222; H -1.782 0.701 3.518; H -1.207 -0.666 2.583; H -3.471 -1.104 3.417; H -4.095 0.344 2.625; H -3.512 -1.000 1.645; C 2.025 2.236 -1.645; C 0.867 2.077 -2.616; N -0.060 1.088 -2.165; C -1.199 0.996 -3.024; C -2.205 -0.018 -2.504; H 2.564 1.288 -1.520; H 1.672 2.578 -0.665; H 2.751 2.973 -1.992; H 0.386 3.067 -2.739; H 1.282 1.836 -3.616; H -0.919 0.712 -4.058; H -1.717 1.970 -3.128; H -2.575 0.261 -1.510; H -1.760 -1.020 -2.451; H -3.077 -0.095 -3.156"}}, {"species": "Ba(NEt2)", "name": "(diethylamido)barium", "formula": "C4H10BaN", "spin": "doublet", "⟨S²⟩_in_ωB97M-V": 0.75, "starts_relaxed": {"by the learned potential": 32, "by DFT, until clearly higher": 3}, "in_PBE0-D3(BJ)": {"bonds_to_the_centre": [{"ligand": "NEt2", "count": 1, "distances_Å": {"Ba–N": 2.336}, "bond_order": 0.4, "relaxed_force_constant_N_per_m": 166, "ligand's_intrinsic_charge_e": -0.99}], "centre's_charge_e": {"intrinsic": 0.99, "Bader": 0.75}, "centre's_intrinsic_spin_population": 0.97, "dipole_moment_D": 0.88, "highest_filled_level_eV": -3.14, "orbital_gap_eV": 1.71, "zero_point_energy_kJ_per_mol": 357.7, "entropy_at_298_K_J_per_mol_K": 402, "strongest_harmonic_infrared_bands_[cm⁻¹,km/mol]": [[1235, 63], [2854, 81], [2919, 223], [2949, 69], [3115, 101]], "atoms_Å": "Ba 0.000 0.000 0.000; C 3.879 -1.407 -0.720; C 2.407 -1.796 -0.817; N 1.632 -1.627 0.380; C 1.982 -2.547 1.426; C 1.037 -2.423 2.606; H 4.404 -2.036 0.001; H 3.981 -0.370 -0.393; H 4.381 -1.519 -1.685; H 1.959 -1.177 -1.625; H 2.341 -2.831 -1.199; H 1.958 -3.589 1.057; H 3.010 -2.392 1.792; H 1.301 -3.119 3.404; H 1.068 -1.413 3.027; H 0.006 -2.638 2.307"}}, {"species": "NEt2", "name": "diethylaminyl radical", "formula": "C4H10N", "smiles": "CC[N]CC", "spin": "doublet", "⟨S²⟩_in_ωB97M-V": 0.754}], "run_times": ["search over shapes, conformers and spins, with the learned potential OrbMol-v2, 3 runs (15 to 31 atoms): 29 to 312 s each on 4 vCPUs (AMD EPYC).", "PBE0-D3(BJ) relaxations and vibrations, in the DFT code (31 atoms): 650 s on 16 vCPUs (Intel Xeon).", "single points in four functionals, with PBE0's charges and bond orders, in the DFT code (31 atoms): 245 s on 16 vCPUs (AMD EPYC).", "PBE0-D3(BJ) relaxations and vibrations, in the DFT code (16 atoms): 543 s on 8 vCPUs (AMD EPYC).", "single points in four functionals, with PBE0's charges and bond orders, in the DFT code (16 atoms): 394 s on 8 vCPUs (AMD EPYC).", "PBE0-D3(BJ) relaxations and vibrations, in the DFT code (15 atoms): 48 s on 4 vCPUs (AMD EPYC).", "single points in four functionals, with PBE0's charges and bond orders, in the DFT code (15 atoms): 64 s on 4 vCPUs (AMD EPYC).", "PBE0 single points without and with spin–orbit coupling, in the DFT code (31 atoms): 13 s on 16 vCPUs (AMD EPYC).", "CCSD(T) in a triple-zeta basis, and MP2 in a quadruple-zeta one, in the DFT code (31 atoms): 54 s on one H200.", "PBE0 single points without and with spin–orbit coupling, in the DFT code, 2 runs (15 to 16 atoms): 57 to 167 s each on 4 vCPUs (AMD EPYC).", "CCSD(T) in a triple-zeta basis, and MP2 in a quadruple-zeta one, in the DFT code, in which at least one calculation stopped for want of memory (16 atoms): 305 s on 16 vCPUs (AMD EPYC).", "CCSD(T) in a triple-zeta basis, and MP2 in a quadruple-zeta one, in the DFT code (16 atoms): 886 s on 32 vCPUs (AMD EPYC).", "CCSD(T) in a triple-zeta basis, and MP2 in a quadruple-zeta one, in the DFT code (15 atoms): 129 s on 16 vCPUs (AMD EPYC).", "PBE0-D3(BJ) single points of the two unrelaxed fragments, in the DFT code (16 atoms): 25 s on 8 vCPUs (Intel Xeon)."]}